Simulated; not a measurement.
{"formula": "NiIn2Se4", "space_group": "P1", "property": "phonon spectrum", "method": {"name": "harmonic phonons by finite displacements in r²SCAN+rVV10", "program": "The DFT code for the forces and phonopy 4.13 for the dynamical matrices, with our own scripts for the force constants, their interpolation and the sums", "known_error": "In our tests of r²SCAN on magnetic insulators, mostly with a U, the highest optical frequency at Γ, without any longitudinal shift, was typically 1% from the measured one and at worst 35% (17 crystals), and the entropy, which lacks the spins' part, up to 22% too low (4). Those tests had phonopy's usual interpolation, and not this one, which hasn't been tested against measurement. It's least sure for the softest sound waves, which it can make too stiff or too soft, and so for the displacements, above all in layers, chains or molecules."}, "notes": ["The force constants are from frozen waves at 8 distinct wavevectors, on a superlattice that is at least 11 Å across.", "The LO–TO splitting is from Born charges and ε∞ found by perturbation theory with PBEsol+U, on the crystal as relaxed in PBEsol+U, with a U of 6.2 eV on Ni, so the longitudinal modes and the highest frequency are less sure than the rest.", "The optical frequencies at Γ are without the shift of the longitudinal modes.", "The sums over the modes are given whether or not the crystal survives to each temperature, and leave out anharmonicity, thermal expansion and the spins' part.", "An instability between the calculated wavevectors could be missed, as could a weak one to a uniform strain.", "The Debye temperature is that of a Debye spectrum with the same mean frequency, and can lie far from the usual one, which rests on the sound waves.", "Wavevectors q are in the reciprocal axes of the conventional cell.", "The remaining notes are on the crystal's structure and ground state.", "Without a U, the gap in r²SCAN+rVV10 of a compound with moments on an open d shell can be several times too narrow.", "r²SCAN+rVV10 can choose the wrong magnetic order, or give one to a crystal that really has none."], "structure": {"cell": {"a": 5.506, "b": 5.706, "c": 6.931, "alpha": 67.49, "beta": 66.91, "gamma": 89.94}, "sites": [["Ni", "1a", 0, 0, 0], ["In", "1a", 0.4731, 0.492, 0.0034], ["In", "1a", 0.7101, 0.2314, 0.5074], ["Se", "1a", 0.0836, 0.6388, 0.271], ["Se", "1a", 0.302, 0.3971, 0.7334], ["Se", "1a", 0.5859, 0.0695, 0.2492], ["Se", "1a", 0.8863, 0.8656, 0.7539]], "relaxed_in": "r²SCAN+rVV10", "starting_structure": "a calculated one from the Open Quantum Materials Database"}, "values": {"has_imaginary_modes": false, "highest_frequency_cm-1": 253, "optical_frequencies_at_gamma_cm-1": [63, 69, 76, 82, 88, 99, 136, 170, 188, 191, 195, 201, 204, 206, 209, 216, 221, 242], "highest_longitudinal_frequency_at_gamma_cm-1": 253, "frequencies_at_zone_boundary_cm-1": {"q = (1/2, 1/2, 0)": [31, 43, 48, 49, 57, 63, 76, 85, 106, 149, 168, 172, 194, 199, 204, 207, 208, 214, 216, 222, 243], "q = (1/2, 1/2, 1/2)": [32, 43, 49, 49, 58, 66, 73, 92, 98, 146, 170, 174, 193, 200, 203, 206, 208, 214, 216, 222, 245], "q = (1/2, 0, 1/2)": [37, 49, 60, 65, 69, 74, 82, 87, 92, 141, 151, 175, 194, 195, 202, 207, 213, 216, 222, 228, 238], "q = (0, 1/2, 1/2)": [38, 53, 62, 66, 72, 77, 80, 85, 92, 137, 157, 177, 189, 199, 203, 206, 212, 216, 220, 226, 240], "q = (0, 1/2, 0)": [40, 46, 57, 64, 67, 70, 81, 88, 97, 141, 155, 167, 194, 197, 202, 209, 214, 216, 220, 226, 243], "q = (1/2, 0, 0)": [40, 53, 60, 63, 68, 75, 79, 91, 93, 136, 154, 174, 194, 195, 203, 208, 212, 215, 222, 227, 241], "q = (0, 0, 1/2)": [43, 46, 49, 55, 62, 73, 76, 81, 84, 135, 170, 182, 195, 198, 203, 207, 209, 214, 217, 221, 250]}, "dispersion_cm-1": {"(ζ, 0, 0)": {"ζ = 0": [0, 0, 0, 63, 69, 76, 83, 88, 99, 136, 170, 188, 191, 195, 204, 206, 207, 211, 220, 228, 245], "ζ = 1/8*": [14, 19, 25, 64, 69, 74, 83, 88, 98, 136, 169, 184, 193, 197, 203, 205, 208, 212, 220, 228, 244], "ζ = 1/4*": [27, 36, 47, 63, 68, 73, 82, 87, 97, 135, 165, 179, 194, 198, 203, 205, 210, 213, 221, 228, 243], "ζ = 3/8*": [37, 49, 55, 65, 69, 71, 81, 89, 95, 135, 158, 175, 193, 196, 203, 207, 212, 214, 221, 227, 241], "ζ = 1/2": [40, 53, 60, 63, 68, 75, 79, 91, 93, 136, 154, 174, 194, 195, 203, 208, 212, 215, 222, 227, 241]}, "(0, ζ, 0)": {"ζ = 0": [0, 0, 0, 63, 69, 77, 82, 88, 100, 136, 170, 188, 191, 197, 201, 205, 208, 209, 217, 231, 250], "ζ = 1/8*": [14, 17, 26, 64, 70, 73, 82, 88, 99, 137, 168, 183, 195, 198, 202, 204, 208, 211, 218, 230, 250], "ζ = 1/4*": [26, 32, 47, 61, 69, 75, 81, 85, 98, 137, 165, 175, 196, 198, 202, 206, 208, 213, 219, 228, 247], "ζ = 3/8*": [36, 42, 54, 63, 67, 74, 81, 86, 97, 139, 159, 169, 194, 197, 202, 209, 212, 215, 220, 227, 244], "ζ = 1/2": [40, 46, 57, 64, 67, 70, 81, 88, 97, 141, 155, 167, 194, 197, 202, 209, 214, 216, 220, 226, 243]}, "(0, 0, ζ)": {"ζ = 0": [0, 0, 0, 63, 69, 77, 84, 89, 103, 136, 170, 188, 192, 195, 202, 205, 208, 214, 217, 221, 250], "ζ = 1/8*": [14, 14, 23, 62, 68, 75, 83, 87, 101, 137, 171, 184, 193, 195, 203, 205, 207, 214, 217, 221, 250], "ζ = 1/4*": [26, 28, 44, 59, 65, 71, 79, 85, 95, 137, 172, 181, 195, 197, 205, 206, 208, 213, 217, 222, 250], "ζ = 3/8*": [37, 40, 52, 59, 62, 67, 76, 83, 89, 136, 171, 181, 195, 198, 204, 207, 209, 213, 217, 221, 250], "ζ = 1/2": [43, 46, 49, 55, 62, 73, 76, 81, 84, 135, 170, 182, 195, 198, 203, 207, 209, 214, 217, 221, 250]}}, "density_of_states": {"bin_width_cm-1": 20, "percent_of_modes": [0, 5, 12, 15, 10, 1, 2, 4, 8, 9, 24, 6, 4]}, "mean_frequency_cm-1": 142, "mean_frequency_by_element_cm-1": {"Ni": 169, "In": 123, "Se": 145}, "debye_temperature_of_the_mean_frequency_K": 272, "widest_gap_cm-1": 28, "branch_groups": [{"branches": 9, "range_cm-1": [0, 107], "kinetic_energy_percent": {"Se": 51, "In": 38, "Ni": 11}}, {"branches": 12, "range_cm-1": [135, 253], "kinetic_energy_percent": {"Se": 62, "In": 22, "Ni": 17}}], "zero_point_energy_meV_per_atom": 26.4, "vibrational_free_energy_meV_per_atom": {"50 K": 25, "100 K": 19, "200 K": -5, "298 K": -40, "600 K": -192, "1000 K": -453}, "vibrational_entropy_J_per_K_mol_atoms": {"50 K": 6.4, "100 K": 15.8, "200 K": 29.9, "298 K": 39.2, "600 K": 56.2, "1000 K": 68.8}, "isochoric_heat_capacity_J_per_K_mol_atoms": {"50 K": 9.7, "100 K": 17.4, "200 K": 22.5, "298 K": 23.8, "600 K": 24.6, "1000 K": 24.8}, "isochoric_specific_heat_at_298_K_J_per_g_K": 0.276, "mean_on_site_force_constant_N_per_m": {"Ni": 118, "In": 137, "Se": 118}, "rms_displacement_along_one_axis_at_298_K_Å": {"Ni": 0.121, "In": 0.12, "Se": 0.117}, "rms_displacement_along_one_axis_at_0_K_Å": {"Ni": 0.049, "In": 0.043, "Se": 0.046}, "rms_displacement_by_axis_at_298_K_Å": {"Ni": {"a": 0.119, "b": 0.125, "c": 0.116}, "In": {"a": 0.122, "b": 0.121, "c": 0.117}, "Se": {"a": 0.119, "b": 0.115, "c": 0.116}}}, "ground_state": {"method": "r²SCAN+rVV10", "program": "dft", "energy_above_hull_meV_per_atom": 51, "magnetic_order": "antiferromagnetic"}, "notes_on_the_results": {"notes": ["For the interpolation, each force constant, apart from the dipoles' part, which is summed by Ewald's method, is shared among its pair's periodic images, with weights that fall as the seventh power of their distance, and the shares are then adjusted to meet Born and Huang's conditions of rotational invariance and zero stress. That leaves the modes at the superlattice's own wavevectors as they were calculated.", "The zone's boundary is listed only where a wave doubles the cell. The softest mode there has 46% of its kinetic energy on In and 45% on Se.", "The forces are those of its calculated antiferromagnetic order at 0 K.", "The dispersion's lines are in the reciprocal axes of the conventional cell, and run from Γ up to the wave that doubles the primitive cell. A point with * is interpolated, which is least sure for the lowest branches, and can make a real mode imaginary, or an imaginary one real. At ζ = 0 the longitudinal modes have their shift for that direction.", "The remaining notes are on the crystal's structure and ground state.", "The crystal's relaxation began in space group I-4 with 7 atoms in the primitive cell, and didn't keep that symmetry."]}, "run_times": {"this_property": ["r²SCAN+rVV10 single point, 190 runs (spin-polarised): from 29 s (14 atoms, 180 k-points) to 2.9 min (28 atoms, 90 k-points) on 16 vCPUs, summing to 5.4 h.", "PBEsol+U single point, 4 runs (14 atoms, spin-polarised): from 8 s (18 k-points, light settings) to 33 s (30 k-points) on 4 vCPUs (AMD EPYC), summing to 84 s.", "PBEsol+U single point, 2 runs (14 atoms, spin-polarised): 30 s (144 k-points) and 31 s (126 k-points) on 16 vCPUs (AMD EPYC).", "PBEsol+U search for the lowest filling of the orbitals, 2 runs (14 atoms, 12 k-points, spin-polarised, light settings): 14 to 29 s each on 4 vCPUs (AMD EPYC).", "PBEsol+U relaxation (14 atoms, 60 k-points, spin-polarised, 7 steps): 40 s on 16 vCPUs (AMD EPYC).", "PBEsol+U single point with band energies, 3 runs (14 atoms, 126 k-points, spin-polarised): from 31 s (bands at 30 k-points) to 1.8 min (bands at 227 k-points) on 16 vCPUs (AMD EPYC), summing to 3.0 min.", "PBEsol+U DFPT permittivity and Born charges with their ground state (14 atoms, 80 k-points, 192-point k-mesh for the density and further k-points of its own for the field's response, spin-polarised): 8.2 min on 32 vCPUs (AMD EPYC).", "phonopy, phonon spectrum and thermal properties from given force constants (7 atoms): 2 s on 4 vCPUs (AMD EPYC).", "phonopy, phonon spectrum and thermal properties from given force constants (7 atoms): 15 s on 1 vCPU (Intel Xeon).", "phonopy, phonon density of states from given force constants (7 atoms): 6 s on 1 vCPU (Intel Xeon).", "phonopy, phonon dispersion from given force constants (7 atoms): 1 s on 1 vCPU (Intel Xeon).", "Together these used 92 vCPU-hours."]}}